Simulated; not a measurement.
{"material": "amorphous Si₆₂Al₃₈ oxynitride with 62% N", "nominal_atomic_percent": {"Al": 15.96, "N": 35.97, "O": 22.04, "Si": 26.03}, "how_its_cells_were_made": "The learned potential PET-MAD-S 1.6 cooled 6 melts of about 100 atoms (starting temperature 4000 to 4300 K) at 90 to 270 K/ps, with its pressure corrected to DFT's, to 45% of their starting temperature, and then to 300 K in a few ps. VASP, in r²SCAN+rVV10 without spin, then relaxed each glass's atoms and volume at 0 K. Springs kept the hot anions from pairing. So fast a quench leaves more disorder than a real glass has, and the composition may really crystallise or unmix.", "cells": 6, "density": {"method": "The volume that VASP's r²SCAN+rVV10 gave after the learned potential's quench.", "known_error": "It was 4% from the measured density (root mean square) in 45 oxide glasses and dense films.", "g_per_cm3": 2.97}, "thermal_conductivity": {"method": "Calculated by the harmonic theory of Allen and Feldman, in r²SCAN+rVV10 without spin, by our plane-wave PAW DFT code. That relaxed each cell's atoms again at its volume, to 0.003 eV/Å, and found its force constants by perturbation theory, at 500 eV and Γ. They were interpolated to 4×4×4 wavevectors, with the long-ranged forces of the Born charges. A mode's diffusivity sums its couplings to the others by the heat flux, and we gave that sum's delta function a Gaussian's standard deviation of 1.7 meV, which is four spacings of the lower half of the modes. The modes have Bose–Einstein statistics, and the structure is frozen at every temperature. Anharmonicity, the long free paths of sound waves, any electrons' heat and a film's interfaces are left out.", "known_error": "It usually reads low, and it failed its check on films. For about 55 bulk oxide glasses at room temperature, it gave a median 0.8 of the measured value, and 0.65 to 1.1 for eight in ten. About a quarter of those were measured as diffusivities, which we multiplied by our own heat capacities. For 19 oxide and nitride films the median was 0.8 too, but that range was 0.5 to 1.6, and it predicted the changes between one laboratory's films no better than assuming none. In–Zn and In–Ga–Zn oxides read 0.45 to 0.75, and no oxide of Hf or Zr could be checked. Other temperatures are nearly unchecked, and the cold values can be much lower still, as Si₃N₄'s was at 100 K.", "numerical_tests": "In tests on three to fourteen oxide cells each, other k-points, a higher cutoff or HSE06 moved the value at 300 K by under 2%. Twice the atoms moved Al₂O₃'s by 2%, and SiO₂'s by −1 ± 8%. VASP's force constants, with our own sum, agreed within 3% in two cells.", "cautions": ["Some of these results are doubtful; see the notes after them."], "at_300_k_w_per_m_k": 1.32, "its_standard_error_over_the_cells": 0.02, "by_cell_at_300_k_w_per_m_k": {"1": 1.24, "2": 1.35, "3": 1.33, "4": 1.32, "5": 1.3, "6": 1.4}, "thermal_diffusivity_at_300_k_mm2_per_s": 0.615, "by_temperature_w_per_m_k": {"100 K": 0.508, "150 K": 0.805, "200 K": 1.03, "250 K": 1.2, "300 K": 1.32, "400 K": 1.49, "500 K": 1.59, "600 K": 1.65}, "notes_on_the_results": {"cautions": ["In every cell, halving or doubling the Gaussian changes the value at 100 K by 11 to 18%."]}}, "minimum_thermal_conductivity": {"method": "Cahill and Pohl's formula, for comparison, with the speeds of sound from Voigt's averages of VASP's r²SCAN+rVV10 elastic constants. For those a learned potential proposed how the ions follow a strain.", "known_error": "For about 75 oxides and nitrides, the value at 300 K was a median 1.0 times the measured one, and 0.7 to 1.6 for eight in ten. Such cells' Young's moduli average about a fifth under the measured ones, so the speeds are probably a tenth low.", "longitudinal_and_transverse_speeds_km_per_s": [8.98, 5.06], "at_300_k_w_per_m_k": 1.5, "at_high_temperature_w_per_m_k": 2.1}, "thermodynamics": {"method": "Our harmonic sums over the same r²SCAN+rVV10 modes of our DFT code, at constant volume.", "known_error": "They weren't checked against measurements. They leave out anharmonicity, expansion, the glass transition and the configurational entropy.", "heat_capacity_j_per_g_k": {"100 K": 0.193, "150 K": 0.353, "200 K": 0.498, "250 K": 0.623, "300 K": 0.726, "400 K": 0.878, "500 K": 0.977, "600 K": 1.04}, "vibrational_entropy_at_300_k_j_per_k_and_mole_of_atoms": 11.5, "zero_point_energy_mev_per_atom": 104.0}, "vibrations": {"method": "Our sums over the same harmonic r²SCAN+rVV10 modes and Allen–Feldman diffusivities of our DFT code, with the cells pooled. A participation ratio is 1 where all atoms share a mode's energy equally.", "known_error": "They weren't checked against measurements. In four cells of various glasses, VASP's wavenumbers agreed within about 5 cm⁻¹ (root mean square). So small a cell describes the lowest band poorly, and overstates a localised mode's participation ratio.", "columns": ["per cent of the modes", "their mean diffusivity in mm²/s", "per cent of the conductivity at 300 K", "their mean participation ratio at Γ", "per cent of the infrared intensity at Γ, by the Born charges of every cell"], "by_wavenumber_per_cm": {"0 to 100": [1.3, 2.171, 8.0, 0.29, 0.1], "100 to 200": [9.1, 0.887, 21.3, 0.45, 1.0], "200 to 300": [13.0, 0.733, 23.4, 0.46, 2.3], "300 to 400": [13.8, 0.649, 19.8, 0.48, 4.8], "400 to 500": [11.8, 0.522, 11.8, 0.47, 7.7], "500 to 600": [9.5, 0.44, 6.7, 0.42, 7.4], "600 to 700": [9.1, 0.329, 4.0, 0.36, 10.4], "700 to 800": [8.3, 0.221, 1.9, 0.27, 16.1], "800 to 900": [7.7, 0.22, 1.4, 0.21, 19.3], "900 to 1000": [7.1, 0.235, 1.0, 0.18, 14.9], "1000 to 1100": [5.7, 0.24, 0.6, 0.14, 10.3], "1100 to 1200": [2.8, 0.169, 0.2, 0.08, 3.7], "1200 to 1300": [0.8, 0.094, 0.0, 0.03, 1.8], "1300 to 1400": [0.1, 0.016, 0.0, 0.02, 0.1]}}, "dielectric_response": {"method": "Perturbation theory in r²SCAN+rVV10 by our DFT code, on a shifted 2×2×2 mesh, with the ions' part from the harmonic modes at Γ. One soft mode can dominate that part in a cell, so these are medians over every cell.", "known_error": "These weren't themselves checked against measurements. In 356 oxide cells both constants were a median 2% above those of a method in VASP, whose static constant erred by about 25% against measured oxides. That one was 1.6 to 1.8 times too high for five of nine films with much La or Zr, and only 0.4 to 0.6 of the four highest measured constants, those of Nb₂O₅, SrTa₂O₆, LaLuO₃ and a bismuth borate.", "electronic_dielectric_constant": 3.55, "static_dielectric_constant": 8.22, "mean_born_charges_e": {"Al": 2.79, "N": -2.32, "O": -2.0, "Si": 3.19}}, "notes_on_the_results": {"remarks": ["1 of the 6 melts showed Bragg peaks at first, and ended amorphous only when cooled again, faster."]}, "run_times": ["r²SCAN+rVV10 relaxation, perturbation theory with a field and Allen–Feldman sums in our DFT code, 6 runs (100 atoms): 344 to 390 s each on 16 vCPUs (AMD EPYC)."]}